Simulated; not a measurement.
{"formula": "TaCl4", "space_group": "C2/m", "property": "relaxed structure and ground state", "method": {"name": "r²SCAN0", "program": "dft", "in_general": "The crystal is relaxed with density functional theory in a plane-wave PAW code, using r²SCAN0, a hybrid of r²SCAN with a quarter of exact exchange, with spin. DFT starts from a learned potential's guess (PET-MAD or PET-OMat) where that lies near the starting structure, and from the starting structure too where the guess goes far. A few collinear magnetic orders are tried wherever a moment survives, and the relaxation keeps the starting symmetry unless such an order lowers it. All this is at 0 K, for perfectly ordered crystals, without zero-point energy, spin–orbit coupling, a Hubbard U or long-range dispersion forces. Here r²SCAN relaxes each crystal first and searches its magnetic orders. r²SCAN0 then relaxes it again on a coarser k-mesh, and its energy is corrected to the usual mesh by the change that r²SCAN shows between the two. In HSE06, where we tested it, that leaves an error of about 2 meV per atom in an insulator, and up to 20 in a metal. Where both functionals give a crystal no moments and a gap of over 0.15 eV, and r²SCAN shows that the coarser mesh displaces its structure, that is corrected in the same way.", "caveats": ["Here k is in the reciprocal axes of the conventional cell. r²SCAN0 is meant for wide gaps. In our tests, those that it put under 5 eV were 0.8 eV too wide on average."]}, "values": {"volume_Å3_per_atom": 26.21, "density_g_per_cm3": 4.09, "formation_energy_eV_per_atom": -1.596, "band_gap_eV": 3.14, "least_direct_gap_eV": 3.16, "magnetic_order": "none"}, "structure": {"cell": {"a": 12.265, "b": 6.758, "c": 8.423, "beta": 131.33}, "sites": [["Ta", "4g", 0, 0.2171, 0], ["Cl", "4i", 0.2067, 0, 0.176], ["Cl", "4i", 0.3217, 0, 0.8481], ["Cl", "8j", 0.025, 0.2442, 0.2942]], "relaxed_in": "r²SCAN0", "starting_structure": "a measured one from the Crystallography Open Database", "before_relaxation": {"space_group": "C2/m", "cell": {"a": 11.898, "b": 6.775, "c": 8.145, "beta": 131.53}, "sites": [["Ta", "4g", 0, 0.2203, 0], ["Cl", "4i", 0.2129, 0, 0.1855], ["Cl", "4i", 0.3129, 0, 0.8363], ["Cl", "8j", 0.023, 0.2438, 0.3017]]}}, "measured": ["Measured at an unlisted temperature: a = 11.898 Å, b = 6.775 Å, c = 8.145 Å and β = 131.53° (Zeitschrift für Kristallographie 211, 818, 1996; COD 8103875). The relaxed volume is 6.7% larger. In the measured cell, the relaxed fractional coordinates put every atom within 0.09 Å of its measured place."], "notes_on_the_results": {"notes": ["Relaxed TaCl₄: space group C2/m, 10 atoms in the primitive cell, 26.21 Å³ per atom, 4.09 g/cm³", "Neighbours: Ta has 6 Cl (2 at 2.29, 2 at 2.41 and 2 at 2.53 Å) and 1 Ta at 2.93 Å [TaCl₆ octahedron, uneven bonds, angles 82 to 105°]. Cl1 has 2 Ta at 2.41 Å (75° apart). Cl2 has 2 Ta at 2.53 Å (98° apart). Cl3 has 1 Ta at 2.29 Å.", "The strongest bonds, judged by their lengths, form chains, and the shortest contact between those is Cl–Cl at 3.75 Å.", "Formation energy: −1.596 eV per atom, from bcc Ta (space group Im-3m) and Cl₂ molecules.", "Magnetism: no moments.", "r²SCAN had relaxed the crystal to 26.20 Å³ per atom.", "Band gap (r²SCAN0): 3.14 eV, indirect, from a point near k = (0.44, 0, −0.67) to Γ. The least direct gap is 3.16 eV, at Γ. On this structure r²SCAN's gap is 1.45 eV, and its least direct gap is 1.47 eV. Here k is in the reciprocal axes of the conventional cell. r²SCAN0 is meant for wide gaps. In our tests, those that it put under 5 eV were 0.8 eV too wide on average."]}, "run_times": {"this_calculation": ["r²SCAN single point, 3 runs (10 atoms): from 5 s (3×3×3 k-mesh) to 11 s (192 k-points) on 4 vCPUs (Intel Xeon), summing to 26 s.", "r²SCAN relaxation (10 atoms, 45 k-points, 9 steps): 19 s on 4 vCPUs (Intel Xeon).", "r²SCAN relaxation (10 atoms, 144 k-points, 2 steps): 12 s on 16 vCPUs (Intel Xeon).", "r²SCAN0 relaxation (10 atoms, 3×3×3 k-mesh, 6 steps): 51 s on 16 vCPUs (Intel Xeon).", "r²SCAN single point with band energies, 2 runs (10 atoms, 45 k-points): 5 s (bands at 16 k-points) and 10 s (bands at 69 k-points) on 4 vCPUs (Intel Xeon).", "r²SCAN0 single point with band energies (10 atoms, 4×4×4 k-mesh, bands at 1 k-point): 34 s on 16 vCPUs (Intel Xeon).", "Together these used 30 vCPU-minutes."]}}